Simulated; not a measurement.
{"formula": "YAgGe", "space_group": "F-43m", "property": "band gap", "method": {"name": "HSE06, without phonons or spin–orbit coupling", "program": "dft", "known_error": "In our tests HSE06 closed several narrow gaps, of up to 0.3 eV, and an optical one of 0.75 eV. A zero can also be false where the real crystal has a lower symmetry."}, "caution": "The crystal's structure or ground state is in some doubt; see the notes after the results.", "values": {"band_gap_eV": 0.0}, "structure": {"cell": {"a": 6.483}, "sites": [["Y", "4a", 0, 0, 0], ["Ag", "4c", 0.25, 0.25, 0.25], ["Ge", "4b", 0.5, 0.5, 0.5]], "relaxed_in": "r²SCAN", "starting_structure": "a guess, made by putting other elements into a known structure and scaling its cell"}, "ground_state": {"method": "r²SCAN", "program": "dft", "energy_above_hull_meV_per_atom": 209, "band_gap_eV": 0.0, "magnetic_order": "none"}, "notes_on_the_results": {"notes": ["The valence and conduction bands overlap, by at least 0.12 eV.", "The remaining notes are on the crystal's structure and ground state.", "The crystal lies 209 meV per atom above another structure of this formula, one from the Materials Project in space group P-62m.", "The ground state's bands, in r²SCAN, touch or overlap only slightly, and that functional can close a real gap."]}, "run_times": {"this_property": ["HSE06 single point with band energies (3 atoms, 6×6×6 k-mesh, bands at 1 k-point): 7 s on 16 vCPUs (AMD EPYC)."]}}